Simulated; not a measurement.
{"formula": "LaFePoO6", "space_group": "P-31c", "property": "orbital make-up of the electronic states", "method": {"name": "r²SCAN+U (U = 2.5 eV on Fe), with Löwdin's projections of the states", "program": "our DFT code", "known_error": "In our tests on eleven compounds of Cr to Ni, VASP's U, which acts on other orbitals than our DFT code's, gave the d states 1 to 9 points more of the valence edge, in one made the lowest empty state another band's, and moved the d states' centre up by up to 0.4 eV and the anion's p down by up to 0.6 in the five where those were compared, while another choice of orbitals often changes a share by 10 to 60% of itself."}, "notes": ["Our DFT code projects the states on free atoms' orbitals, made orthogonal by Löwdin's method, and our own script averages over energy, so counts and shares are approximate.", "A shell's centre is the mean energy of the middle 80% of its filled states, over all its element's atoms, and its marks are the means around their 10% and 90% points. Its count includes its share of the bonds, so a formally empty shell has one too.", "What a shell has below the lowest energy that is counted, as in the 2s bands of N, O and F, is left out, so its count can be short.", "Energies are from the valence-band top, and states are counted down to −12 eV. A shell may have gaps between its marks, so its centre is a mean and needn't be a level. Weight in a distant band can pull a mark far out, and the centre too.", "The U lowers the filled states of the shell that it acts on and raises the empty ones, so these figures depend on its size.", "The shares of the highest filled and the lowest empty state are means over any states that are degenerate with them. Those within 0.3 eV can differ, since a flatter band nearby can outweigh that state.", "The rest of the states lies in shells that aren't named, such as most elements' outer s, or in no orbital, as between the atoms. Most metals' empty p shells aren't projected on, so their neighbours' counts and shares take in part of that weight.", "The d shell of La is wide enough to take in part of the neighbours' states, so its weight in the filled states can be too high.", "The f shell of La is empty in the free atom, so its count is mixed in from other states, and its weight in the filled states depends much on the projection.", "These states are calculated without spin–orbit coupling, which would split Po 6p.", "The remaining notes are on the crystal's structure and ground state.", "Nearly all the compounds of Po from which the hull is built are copies of like elements' compounds, so a missing competing phase is likelier than usual.", "In our tests on oxides, the gap in r²SCAN with a U missed measured ones by 0.5 eV on average, and was about as often too wide as too narrow.", "r²SCAN+U can choose the wrong magnetic order, or give one to a crystal that really has none."], "structure": {"cell": {"a": 5.338, "c": 10.458}, "sites": [["La", "2b", 0, 0, 0], ["Fe", "2c", "1/3", "2/3", 0.25], ["Po", "2d", "2/3", "1/3", 0.25], ["O", "12i", -0.0015, 0.3673, 0.6418]], "relaxed_in": "r²SCAN+U (U = 2.5 eV on Fe)", "starting_structure": "a guess, made by putting other elements into another crystal's structure, with its cell estimated from like compounds, by learned potentials and a fit to DFT's volumes"}, "values": {"filled_shells": {"La 5d": {"electrons_per_atom": 1.0, "centre_eV": -2.83, "lower_mark_eV": -5.2, "upper_mark_eV": -1.1}, "La 4f": {"electrons_per_atom": 0.2, "centre_eV": -1.82, "lower_mark_eV": -4.3, "upper_mark_eV": -0.6}, "Fe 3d": {"electrons_per_atom": 5.6, "centre_eV": -5.52, "lower_mark_eV": -6.5, "upper_mark_eV": -1.6}, "Po 6p": {"electrons_per_atom": 1.3, "centre_eV": -4.74, "lower_mark_eV": -6.0, "upper_mark_eV": -3.5}, "O 2p": {"electrons_per_atom": 4.9, "centre_eV": -2.28, "lower_mark_eV": -4.9, "upper_mark_eV": -0.8}}, "shares_within_0.3_eV_of_the_valence_band_top_percent": {"O 2p": 78, "Fe 3d": 16, "La 5d": 2, "La 4f": 1, "the rest": 3}, "shares_within_0.3_eV_of_the_conduction_band_bottom_percent": {"O 2p": 51, "Fe 3d": 17, "La 5d": 4, "La 4f": 1, "the rest": 27}, "shares_of_the_highest_filled_state_percent": {"O 2p": 81, "Fe 3d": 15, "La 5d": 1, "La 4f": 1, "the rest": 3}, "shares_of_the_lowest_empty_state_percent": {"O 2p": 48, "Fe 3d": 14, "the rest": 38}}, "ground_state": {"method": "r²SCAN+U", "program": "our DFT code", "energy_above_hull_meV_per_atom": 38, "magnetic_order": "antiferromagnetic"}, "run_times": {"this_property": ["Our DFT code, r²SCAN+U single point with density of states (36 atoms, 45 k-points, 396-point k-mesh for the density of states, spin-polarised): 4.8 min on 16 vCPUs (Intel Xeon)."]}}